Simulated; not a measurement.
{"formula": "Ca2N2Br", "space_group": "C2/c", "property": "Bader charges", "method": {"name": "r²SCAN, with Bader's analysis of the density", "program": "our DFT code", "known_error": "In our tests on over 100 crystals, our DFT code's and VASP's mean charges of an element differed by 0.01 e in the median, and by about 0.3 e at most, in perchlorates, where our DFT code's match a calculation with all the electrons."}, "notes": ["A Bader charge is not an oxidation state: in a salt it's usually smaller, and in an alloy it also counts how the atoms share the space.", "Our own script averages the atoms' charges, and gives any maximum of the density on a bond between two like atoms of a non-metal or metalloid to those atoms.", "Electrons between the atoms, as in an electride, count as an atom's unless the density has a maximum there."], "structure": {"cell": {"a": 14.399, "b": 3.945, "c": 6.508, "beta": 102.61}, "sites": [["Ca", "8f", 0.1553, 0.2021, 0.1626], ["N", "8f", 0.222, 0.3657, 0.5279], ["Br", "4e", 0, 0.7459, 0.25]], "relaxed_in": "r²SCAN", "starting_structure": "a calculated one from the Alexandria database"}, "values": {"mean_charges_e": {"Ca": 1.45, "N": -1.02, "Br": -0.85}, "mean_basin_volumes_Å3": {"Ca": 13.1, "N": 14.8, "Br": 34.5}}, "ground_state": {"method": "r²SCAN", "program": "our DFT code", "energy_above_hull_meV_per_atom": 47, "magnetic_order": "none"}, "run_times": {"this_property": ["Our DFT code, r²SCAN single point with Bader charges (10 atoms, 540 k-points): 14 s on 16 vCPUs (Intel Xeon)."]}}